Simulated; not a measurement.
{"material": "AlN with Sc on 41.7% of the cation sites, with the dopants in quasi-random arrangement 3, stress-free", "series": ["AlN with 20 Sc on cation sites, in a cell of 48 formula units, stress-free: the dopants' arrangement changes", "AlN with n Sc on cation sites, in a cell of 48 formula units, with the dopants in quasi-random arrangement 3, stress-free: the number n changes"], "method": "Plane-wave PAW DFT in our DFT code, with static nuclei, in a neutral periodic cell of 48 formula units, Al28Sc20N48. Structures were searched with the learned potential PET-MAD, which also proposed the steps, and relaxed on r²SCAN+rVV10's forces at the k-point (¼, ¼, ¼). Values in r²SCAN, PBEsol and LDA are each relaxed again in that functional, on its own lattice, and HSE06's are single points on the r²SCAN+rVV10 structures. Energies, gaps and charges are taken on four k-points that include Γ, after a search for lower electronic states, which also tries spin in the main method, and in the others if the gap is narrow. A gap is between the last filled and the first empty level there, a defect's included. The smooth cutoff is centred at 570 eV, or 510 eV in HSE06. The cell's size and c/a are free, and it keeps its hexagonal or cubic shape. The cations are in one fixed quasi-random arrangement. Coordinations are Hoppe's effective ones, with their weighted bond lengths. The layered structure is the wurtzite's own cell, relaxed with each column's mean buckling held at zero, so it needn't be a minimum. Rock salt and zinc blende have a quasi-random arrangement of their own. Two cells' levels are lined up by the mean electrostatic potential at their N atoms. There is no vibrational, surface or interface energy.", "known_errors": ["The checks against measurements give mean differences, for r²SCAN+rVV10 unless another method is named. Our marks were set beforehand. A value's is in brackets, and changes between compositions or stresses have to be within 50% of their size, with 80% going the right way.", "The lattice constant a, against AlScN and GaScN films: 0.8% off on 13 values (mark 1%); the changes are 31% off; 9 of 9 go the right way. This met our marks.", "The ratio c/a, against AlScN, AlBN, GaScN and ZnMgO films: 0.9% off on 20 values (mark 1.5%); the changes are 33% off; 12 of 12 go the right way. This met our marks.", "The HSE06 gap, against AlScN, AlBN, AlYN and ZnMgO films: 12% off on 13 values (mark 10%); the changes are 39% off; 7 of 8 go the right way. This missed our marks.", "The dopant's share past which rock salt is lower than wurtzite, against where it first appears in films: 33% off on 4 values (mark 25%). This missed our marks. It's 49% against 35 to 40% in AlScN, 37% against 58% in ZnMgO, and 19% against 30% in AlCrN.", "Other dopants weren't checked, nor the effects of vacancies or strain.", "VASP's r²SCAN+rVV10 differs by 1% on 7 energies (of 339 meV per formula unit on average).", "In undoped crystals, on 33 energies (of 350 meV per formula unit on average), the differences from the RPA are 3% for r²SCAN+rVV10, 5% for r²SCAN, 9% for PBEsol, 6% for LDA and 4% for HSE06.", "A doped cell's stress-free phases are searched twice, the second time harder. So a lower form may remain.", "Another quasi-random arrangement of the dopants changed 36 energies between phases by 5% on average, and 27 meV per formula unit at most."], "energy_over_the_wurtzite_phase_meV_per_formula_unit": {"layered hexagonal (held flat)": {"r²SCAN+rVV10": 37.3, "r²SCAN": 47.4, "PBEsol": 7.8, "LDA": -1.4, "HSE06": 36.7, "methods_agree_on_the_sign": "too close to tell"}, "rock salt": {"r²SCAN+rVV10": 42.6, "r²SCAN": 88.5, "PBEsol": -22.5, "LDA": -46.5, "HSE06": 54.9, "methods_agree_on_the_sign": "no"}, "zinc blende": {"r²SCAN+rVV10": 117.6, "r²SCAN": 114.8, "PBEsol": 115.4, "LDA": 122.7, "HSE06": 120.7, "methods_agree_on_the_sign": "yes"}}, "lowest_of_these": {"r²SCAN+rVV10": "wurtzite", "r²SCAN": "wurtzite", "PBEsol": "rock salt", "LDA": "rock salt", "HSE06": "wurtzite"}, "changes": {"from": "AlN with Sc on 41.7% of the cation sites, stress-free", "the wurtzite phase's own energy, in meV per formula unit": {"r²SCAN+rVV10": -2.3, "r²SCAN": -1.8, "PBEsol": -3.2, "LDA": -4.4, "HSE06": -2.3, "methods_agree_on_the_sign": "too close to tell"}, "the layered hexagonal (held flat) phase's energy over the wurtzite phase's, in meV per formula unit": {"r²SCAN+rVV10": 0.1, "r²SCAN": -0.3, "PBEsol": 1.5, "LDA": 2.6, "HSE06": 0.3, "methods_agree_on_the_sign": "too close to tell"}, "the rock salt phase's energy over the wurtzite phase's, in meV per formula unit": {"r²SCAN+rVV10": 2.6, "r²SCAN": 2.1, "PBEsol": 4.1, "LDA": 5.2, "HSE06": 2.8, "methods_agree_on_the_sign": "yes"}, "the zinc blende phase's energy over the wurtzite phase's, in meV per formula unit": {"r²SCAN+rVV10": 2.0, "r²SCAN": 1.5, "PBEsol": 2.4, "LDA": 3.5, "HSE06": 2.2, "methods_agree_on_the_sign": "too close to tell"}, "the wurtzite phase's gap, in eV": {"r²SCAN+rVV10": -0.05, "r²SCAN": -0.04, "PBEsol": -0.11, "LDA": -0.1, "HSE06": -0.08, "methods_agree_on_the_sign": "yes"}, "the wurtzite phase's last filled and first empty levels, in eV": {"HSE06": [0.1, 0.01]}}, "phases": {"wurtzite": {"search": "PET-MAD relaxed 51 starts, of which 51 kept this phase, and r²SCAN+rVV10 refined 2.", "r²SCAN+rVV10": {"a_A": 3.318, "c_A": 4.933, "c_over_a": 1.487, "mean_u": 0.4044, "least_and_most_buckling_of_a_column_A": [0.3, 0.59], "volume_per_cation_site_A3": 23.52, "by_element": {"Al": {"coordination": 4.0, "bond_A": 1.913, "bader_charge_e": 2.49}, "Sc": {"coordination": 4.0, "bond_A": 2.078, "bader_charge_e": 1.88}, "N": {"coordination": 3.8, "bond_A": 1.964, "bader_charge_e": -2.24}}}, "r²SCAN": {"a_A": 3.318, "c_A": 4.963}, "PBEsol": {"a_A": 3.33, "c_A": 4.878}, "LDA": {"a_A": 3.313, "c_A": 4.792}, "gap_eV": {"r²SCAN+rVV10": 3.51, "r²SCAN": 3.6, "PBEsol": 2.9, "LDA": 2.73, "HSE06": 4.35}}, "layered hexagonal (held flat)": {"r²SCAN+rVV10": {"a_A": 3.465, "c_A": 4.307, "c_over_a": 1.243, "mean_u": 0.5, "least_and_most_buckling_of_a_column_A": [0.0, 0.0], "volume_per_cation_site_A3": 22.4, "by_element": {"Al": {"coordination": 4.6, "bond_A": 1.985, "bader_charge_e": 2.51}, "Sc": {"coordination": 4.9, "bond_A": 2.117, "bader_charge_e": 1.88}, "N": {"coordination": 4.6, "bond_A": 2.032, "bader_charge_e": -2.25}}}, "r²SCAN": {"a_A": 3.47, "c_A": 4.313}, "PBEsol": {"a_A": 3.469, "c_A": 4.293}, "LDA": {"a_A": 3.442, "c_A": 4.252}, "gap_eV": {"r²SCAN+rVV10": 1.76, "r²SCAN": 1.78, "PBEsol": 1.35, "LDA": 1.28, "HSE06": 2.58}, "last_filled_and_first_empty_levels'_shifts_from_the_wurtzite_phase_eV": {"HSE06": [1.2, -0.57]}}, "rock salt": {"search": "PET-MAD relaxed 51 starts, of which 51 kept this phase, and r²SCAN+rVV10 refined 2.", "r²SCAN+rVV10": {"a_A": 4.252, "volume_per_cation_site_A3": 19.21, "by_element": {"Al": {"coordination": 5.9, "bond_A": 2.081, "bader_charge_e": 2.52}, "Sc": {"coordination": 5.9, "bond_A": 2.172, "bader_charge_e": 1.89}, "N": {"coordination": 5.8, "bond_A": 2.114, "bader_charge_e": -2.26}}}, "r²SCAN": {"a_A": 4.258}, "PBEsol": {"a_A": 4.248}, "LDA": {"a_A": 4.212}, "gap_eV": {"r²SCAN+rVV10": 1.47, "r²SCAN": 1.5, "PBEsol": 0.99, "LDA": 0.92, "HSE06": 2.24}, "last_filled_and_first_empty_levels'_shifts_from_the_wurtzite_phase_eV": {"HSE06": [1.04, -1.06]}}, "zinc blende": {"search": "PET-MAD relaxed 51 starts, of which 51 kept this phase, and r²SCAN+rVV10 refined 2.", "r²SCAN+rVV10": {"a_A": 4.572, "volume_per_cation_site_A3": 23.89, "by_element": {"Al": {"coordination": 4.0, "bond_A": 1.916, "bader_charge_e": 2.48}, "Sc": {"coordination": 4.0, "bond_A": 2.076, "bader_charge_e": 1.86}, "N": {"coordination": 3.8, "bond_A": 1.965, "bader_charge_e": -2.22}}}, "r²SCAN": {"a_A": 4.579}, "PBEsol": {"a_A": 4.571}, "LDA": {"a_A": 4.533}, "gap_eV": {"r²SCAN+rVV10": 3.24, "r²SCAN": 3.27, "PBEsol": 2.78, "LDA": 2.77, "HSE06": 4.04}, "last_filled_and_first_empty_levels'_shifts_from_the_wurtzite_phase_eV": {"HSE06": [-0.33, -0.64]}}}, "r²SCAN+rVV10_structure_of_the_wurtzite_phase": {"cell_A": [[9.955, 0.0, 0.0], [0.0, 11.495, 0.0], [0.0, 0.0, 9.866]], "fractional_positions": {"Al": "0.9979 0.0077 0.0035; 0.1661 0.2410 0.0053; 0.0002 0.1659 0.2548; 0.1711 0.4017 0.2590; 0.0017 0.0106 0.5033; 0.1695 0.2440 0.5015; 0.0052 0.1655 0.7539; 0.9874 0.6639 0.7640; 0.1685 0.9278 0.7615; 0.3306 0.0076 0.0082; 0.3353 0.1695 0.2535; 0.4968 0.2516 0.5138; 0.3272 0.1598 0.7543; 0.4992 0.4201 0.7579; 0.3284 0.4886 0.0032; 0.5068 0.9209 0.2535; 0.3377 0.4943 0.5041; 0.3373 0.6619 0.7597; 0.4914 0.9219 0.7546; 0.8415 0.2410 0.0004; 0.6643 0.0093 0.5116; 0.8356 0.2442 0.5086; 0.6690 0.1702 0.7492; 0.8338 0.4092 0.7605; 0.8325 0.7616 0.0105; 0.6640 0.6762 0.2504; 0.8290 0.9278 0.2576; 0.6708 0.6713 0.7563", "Sc": "0.1756 0.4088 0.7391; 0.0097 0.4886 0.9910; 0.1624 0.7542 0.9780; 0.9972 0.6634 0.2328; 0.1617 0.9244 0.2365; 0.0002 0.4934 0.4969; 0.1634 0.7509 0.5088; 0.4965 0.2465 0.9824; 0.4982 0.4147 0.2441; 0.3332 0.0052 0.4907; 0.4973 0.7551 0.9925; 0.3307 0.6602 0.2399; 0.4980 0.7514 0.4981; 0.6696 0.9982 0.9883; 0.6658 0.1629 0.2532; 0.8335 0.4100 0.2398; 0.6705 0.5078 0.9850; 0.6664 0.4957 0.5060; 0.8327 0.7561 0.4843; 0.8385 0.9177 0.7381", "N": "0.9825 0.0098 0.1956; 0.1669 0.2402 0.2011; 0.0016 0.1701 0.4482; 0.1803 0.4052 0.4586; 0.0146 0.0079 0.6959; 0.1684 0.2330 0.6918; 0.0030 0.1664 0.9458; 0.1825 0.3971 0.9461; 0.0163 0.4839 0.2078; 0.1659 0.7532 0.1902; 0.0010 0.6635 0.4430; 0.1522 0.9233 0.4470; 0.9913 0.5012 0.7195; 0.1631 0.7516 0.7319; 0.9804 0.6673 0.9616; 0.1651 0.9365 0.9585; 0.3480 0.0085 0.2052; 0.4918 0.2430 0.1923; 0.3369 0.1797 0.4467; 0.4927 0.4083 0.4579; 0.3314 0.9986 0.7023; 0.4956 0.2515 0.7131; 0.3174 0.1594 0.9443; 0.4910 0.4231 0.9501; 0.3184 0.4847 0.1939; 0.5052 0.7599 0.2084; 0.3287 0.6530 0.4522; 0.5149 0.9262 0.4467; 0.3490 0.5065 0.6960; 0.4989 0.7525 0.7181; 0.3310 0.6476 0.9533; 0.4813 0.9285 0.9446; 0.6668 0.9918 0.1990; 0.8437 0.2377 0.1913; 0.6635 0.1712 0.4697; 0.8312 0.3992 0.4515; 0.6526 0.0064 0.7072; 0.8386 0.2474 0.7011; 0.6823 0.1708 0.9413; 0.8359 0.3992 0.9541; 0.6675 0.5177 0.1985; 0.8215 0.7658 0.2088; 0.6643 0.6648 0.4424; 0.8322 0.9409 0.4583; 0.6690 0.4995 0.7257; 0.8334 0.7392 0.6959; 0.6800 0.6862 0.9456; 0.8523 0.9146 0.9468"}}, "run_times": ["one phase's search with PET-MAD, and its r²SCAN+rVV10 relaxations in our DFT code (96 atoms): 166 s on 4 vCPUs (AMD EPYC).", "one phase's search with PET-MAD, and its r²SCAN+rVV10 relaxations in our DFT code, 5 runs (96 atoms): 114 to 341 s each on 8 vCPUs (AMD EPYC, Intel Xeon).", "one route's r²SCAN+rVV10 relaxations and elastic bands in our DFT code, with starts and steps from PET-MAD (96 atoms): 436 s on 8 vCPUs (AMD EPYC).", "r²SCAN+rVV10 single points in our DFT code, with a search for lower electronic states and Bader charges (96 atoms): 1,158 s on 8 vCPUs (Intel Xeon).", "the phases, bands and saddle relaxed again in r²SCAN, in our DFT code, with steps from PET-MAD (96 atoms): 2,000 s on 8 vCPUs (Intel Xeon).", "r²SCAN single points in our DFT code, with a search for lower electronic states (96 atoms): 273 s on 8 vCPUs (Intel Xeon).", "the phases, bands and saddle relaxed again in PBEsol, in our DFT code, with steps from PET-MAD (96 atoms): 999 s on 8 vCPUs (Intel Xeon).", "PBEsol single points in our DFT code, with a search for lower electronic states (96 atoms): 161 s on 8 vCPUs (Intel Xeon).", "the phases, bands and saddle relaxed again in LDA, in our DFT code, with steps from PET-MAD (96 atoms): 1,715 s on 8 vCPUs (Intel Xeon).", "LDA single points in our DFT code, with a search for lower electronic states (96 atoms): 63 s on 8 vCPUs (Intel Xeon).", "HSE06 single points in our DFT code, with a search for lower electronic states (96 atoms): 1,133 s on 16 vCPUs (Intel Xeon)."]}